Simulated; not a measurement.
{"formula": "Sb4O5Cl2", "space_group": "P2_1/c", "property": "orbital make-up of the electronic states", "method": {"name": "r²SCAN+rVV10, with Löwdin's projections of the states", "program": "our DFT code", "known_error": "In our tests on 61 crystals, our DFT code and VASP agreed within 0.05 eV on a centre and 1 point on a share nine times in ten, but another choice of orbitals often changes a share by 10 to 60% of itself, and typically moves a centre by 0.1 eV, or by 0.3 for an early metal's d and 0.7 for a metal's p."}, "notes": ["Our DFT code projects the states on free atoms' orbitals, made orthogonal by Löwdin's method, and our own script averages over energy, so counts and shares are approximate.", "A shell's centre is the mean energy of the middle 80% of its filled states, over all its element's atoms, and its marks are the means around their 10% and 90% points. Its count includes its share of the bonds, so a formally empty shell has one too.", "What a shell has below the lowest energy that is counted, as in the 2s bands of N, O and F, is left out, so its count can be short.", "Energies are from the valence-band top, and states are counted down to −12 eV, or −17 for Sb 5s. A shell may have gaps between its marks, so its centre is a mean and needn't be a level. Weight in a distant band can pull a mark far out, and the centre too.", "The shares of the highest filled and the lowest empty state are means over any states that are degenerate with them. Those within 0.3 eV can differ, since a flatter band nearby can outweigh that state.", "The rest of the states lies in shells that aren't named, such as most elements' outer s, or in no orbital, as between the atoms.", "These states are calculated without spin–orbit coupling, which would split Sb 5p.", "The remaining notes are on the crystal's structure and ground state.", "The gap in r²SCAN+rVV10 is typically 20 to 30% too narrow, by our tests.", "With spin–orbit coupling a gap in r²SCAN+rVV10 is usually too narrow, so it needn't be nearer the real one than the gap without."], "structure": {"cell": {"a": 6.246, "b": 5.135, "c": 13.42, "beta": 98.51}, "sites": [["Sb", "4e", 0.1874, 0.223, 0.5536], ["Sb", "4e", 0.2074, 0.6143, 0.8001], ["O", "2a", 0, 0, 0], ["O", "4e", 0.0708, 0.0072, 0.4186], ["O", "4e", 0.0728, 0.1632, 0.2098], ["Cl", "4e", 0.4879, 0.2073, 0.885]], "relaxed_in": "r²SCAN+rVV10", "starting_structure": "a measured one from the Crystallography Open Database"}, "values": {"filled_shells": {"Sb 5s": {"electrons_per_atom": 1.6, "centre_eV": -6.48, "lower_mark_eV": -10.3, "upper_mark_eV": -0.9}, "Sb 5p": {"electrons_per_atom": 1.5, "centre_eV": -4.07, "lower_mark_eV": -6.3, "upper_mark_eV": -1.2}, "O 2p": {"electrons_per_atom": 5.0, "centre_eV": -3.85, "lower_mark_eV": -8.0, "upper_mark_eV": -1.6}, "Cl 3p": {"electrons_per_atom": 5.6, "centre_eV": -2.18, "lower_mark_eV": -4.1, "upper_mark_eV": -0.9}}, "shares_within_0.3_eV_of_the_valence_band_top_percent": {"O 2p": 33, "Sb 5s": 26, "Cl 3p": 21, "Sb 5p": 18, "the rest": 2}, "shares_within_0.3_eV_of_the_conduction_band_bottom_percent": {"Sb 5p": 72, "O 2p": 8, "Cl 3p": 2, "Sb 5s": 1, "the rest": 16}, "shares_of_the_highest_filled_state_percent": {"O 2p": 34, "Sb 5s": 28, "Cl 3p": 20, "Sb 5p": 17, "the rest": 2}, "shares_of_the_lowest_empty_state_percent": {"Sb 5p": 71, "O 2p": 9, "Cl 3p": 2, "Sb 5s": 2, "the rest": 16}}, "ground_state": {"method": "r²SCAN+rVV10", "program": "our DFT code", "energy_above_hull_meV_per_atom": 0, "magnetic_order": "none"}, "run_times": {"this_property": ["Our DFT code, r²SCAN+rVV10 single point with density of states (22 atoms, 60 k-points, 495-point k-mesh for the density of states): 51 s on 16 vCPUs (AMD EPYC)."]}}